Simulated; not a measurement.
{"formula": "Cs2RbPa3S8", "space_group": "P1", "property": "magnetic ground state among collinear orders", "method": {"name": "r²SCAN+rVV10", "program": "dft", "known_error": "On compounds of Ce, Yb and the actinides in our tests, it told rightly whether a magnet has a net moment or is an antiferromagnet in 29 of 41, and gave moments to 30 of 43 that have no magnetic order. Its competing phases and elements may have used any of our builds. Put on one zero, their energies agreed within 0.13 meV per atom in nine of ten, but about one magnetic run in fifty ended in another state."}, "notes": ["The moments are spins alone, and a site's is that within a sphere whose radius is about 0.4 of its atom's shortest bond.", "A label such as Pa1 counts that element's sites, in the structure's order.", "The values with spin–orbit coupling rest on a further run, with no atom moved and the spins started along c. All the others leave it out.", "The polarisation is averaged over about 0.1 eV.", "Few compounds of Pa have been made, so a missing competing phase is likelier than usual.", "A partly filled 5f shell has several states in r²SCAN, and a calculation can end in one that is up to 0.1 eV per atom above the lowest, with another gap and another ranking of the magnetic orders. An order of the 5f electrons can distort a crystal far more here than it really does: in our tests it strained a cubic one by 3.5%.", "The moments on protactinium are the spins alone, without the orbital moment, which opposes the spin and is usually as large or larger. The real moments on protactinium, and their order, may be quite different, or they may vanish.", "r²SCAN+rVV10 can give a metal moments that are too large, or that the real one lacks, and can choose the wrong order."], "caution": "Some of these results are doubtful; see the notes after them.", "structure": {"cell": {"a": 8.11, "b": 8.305, "c": 9.312, "alpha": 114.57, "beta": 90.12, "gamma": 119.2}, "sites": [["Cs", "1a", 0, 0, 0], ["Cs", "1a", 0.3672, 0.7361, 0.0853], ["Rb", "1a", 0.7377, 0.4782, 0.1872], ["Pa", "1a", 0.3675, 0.7364, 0.5858], ["Pa", "1a", 0.3676, 0.2358, 0.5861], ["Pa", "1a", 0.8667, 0.2358, 0.586], ["S", "1a", 0.0917, 0.6513, 0.7512], ["S", "1a", 0.1118, 0.2243, 0.7662], ["S", "1a", 0.1486, 0.2996, 0.4115], ["S", "1a", 0.1738, 0.8184, 0.4172], ["S", "1a", 0.5584, 0.6514, 0.7519], ["S", "1a", 0.5879, 0.1764, 0.7671], ["S", "1a", 0.6227, 0.2478, 0.4036], ["S", "1a", 0.6428, 0.8184, 0.4177]], "relaxed_in": "r²SCAN+rVV10", "starting_structure": "a calculated one from the Alexandria database"}, "values": {"magnetic_order": "ferromagnetic", "kind_of_order_is_decided_in_this_method": false, "net_moment_μB_per_formula_unit": 2.0, "magnetisation_T": 0.048, "site_moments_μB": {"Pa1": 0.78, "Pa2": 0.51, "Pa3": 0.51}, "spin_polarisation_at_fermi_level_percent": 100, "whole_band_gap_of_the_insulating_spin_eV": 2.45, "with_spin_orbit": {"sizes_of_spin_moments_μB": {"Pa": {"from": 0.43, "to": 0.67}}, "net_spin_moment_μB_per_formula_unit": 1.74}, "without_it_on_the_same_k_points": {"sizes_of_spin_moments_μB": {"Pa": {"from": 0.51, "to": 0.77}}, "net_spin_moment_μB_per_formula_unit": 2.0}, "list_of_orders_from_another_structure_or_filling": [{"order": "spins opposed in none of the Pa–Pa pairs at 4.09 Å, 2/3 at 4.11 Å and 2/3 at 8.56 Å", "energy_meV_per_magnetic_atom": -5.5}, {"order": "spins opposed in 2/3 of the Pa–Pa pairs at 4.09 Å, none at 4.11 Å and 1/3 at 8.56 Å", "energy_meV_per_magnetic_atom": -3.8}, {"order": "parallel spins", "energy_meV_per_magnetic_atom": 0}, {"order": "spins opposed in none of the Pa–Pa pairs at 4.09 Å, none at 4.11 Å and all at 8.56 Å", "energy_meV_per_magnetic_atom": 0.0}]}, "ground_state": {"method": "r²SCAN+rVV10", "program": "dft", "energy_above_hull_meV_per_atom": 107}, "notes_on_the_results": {"notes": ["By their coarse meshes of k-points, the list's energies can be several meV off.", "The runs in the list of orders had another structure, spin state or filling of the orbitals than the ground state, so their energies don't measure the coupling of its spins.", "The crystal's structure is within 0.1 Å of space group Cm.", "The crystal's relaxation began in space group R3m with 14 atoms in the primitive cell, and didn't keep that symmetry.", "The magnetic order is undecided, since an order that lay near or below parallel spins in rougher runs has no final run on this structure. The values are for the lowest that has one.", "This is the lowest state found from seven collinear starts. The list's distances and energies, per Pa, are from rougher runs with fewer k-points, on the structure to which parallel spins first relaxed. With the two compared states relaxed and with the full k-points, the best other state (spins opposed in 2/3 of the pairs at 4.09 Å, 2/3 at 4.11 Å and 2/3 at 8.56 Å) lies 6.0 meV per Pa higher. The list leaves out further states, from +5.1 up.", "Parallel spins gain 27 meV per Pa by a distortion that changes the crystal's symmetry, to which an opposed order led. Much of that gain may come from another filling of the f orbitals, and not from the atoms' moves.", "Another order, which lay 5.5 meV per Pa below parallel spins in the rougher runs, has no final run on this state's structure. So their lead may be smaller.", "The ground state's Fermi level lies about 0.3 eV above a gap of about 1.5 eV, with 2 electrons between them for every 14 atoms. It is a half-metal, with its gap in the minority spin. r²SCAN puts the filled 5f levels of protactinium too high and the empty ones too low, which can close a gap, and then makes its magnetic order and spin polarisation unreliable."]}}